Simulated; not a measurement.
{"material": "amorphous Al₂Hf₂O₇ on AlGaAs₂", "family": "amorphous insulators on silicon, germanium and other cubic channels", "design": {"channel": "AlGaAs2", "host": "Hf", "guest": "Al", "share": 0.5, "nitrogen": 0}, "what": "one periodic stack of amorphous Al₂Hf₂O₇ and AlGaAs₂(001), with two interfaces", "formula": "Al50Ga24Hf26As40O103", "method": "A stack is periodic, with two abrupt interfaces on AlGaAs₂(001), and has no native oxide, interlayer, hydrogen or fixed charge. Both of the channel's faces end in Al and Ga. The insulator has just enough extra anions to take the electrons of the faces' cut bonds. The channel is an unstrained, ordered cell of eight atoms, and not a random alloy. The insulator was melted and quenched between the faces by the learned potential PET-MAD, with every mass set to 25 u, under restraints that keep the channel whole, its back bonds free of anions, the anions apart and the film unpolarised. Then r²SCAN relaxed it for up to about eight steps at one k-point, with the channel's inner planes held, and lined up the two sides by the potentials at their atoms. The insulator's edges are medians over 6 cells of the glass alone, which PET-MAD quenched and r²SCAN relaxed. They are from PBE0 with 1/ε∞ of exact exchange, in one snapshot of PET-MAD's zero-point and 300 K vibrations. The channel's edges are HSE06's at r²SCAN's lattice, with the valence edge raised as spin–orbit coupling raises r²SCAN's. The code is our DFT code, but for the channel's lattice and spin–orbit shift and the glass's ε∞, which are VASP's.", "check_against_measurements": {"summary": "This method failed its check, against internal photoemission from one group on 12 channels and photoemission from seven groups on silicon. Between channels, a change in the insulator's conduction edge over the channel's valence edge was 0.68 eV off (root mean square), where 0.5 was allowed and predicting no change gives 0.70. A change of insulator was 0.69 eV off for electrons, against 0.64, and 0.87 for holes, against 0.92. Without silica, both were about twice as far off as predicting no change. Against internal photoemission, the conduction edges of insulators other than silica lay 0.5 eV too low on silicon, on average, and 0.5 eV too high on germanium. Barriers for holes were 0.7 eV too high on average, and Al₂O₃'s and HfO₂'s on silicon 0.9 to 2.3 eV too high. Nine of the alloy channels weren't compared, SiGe among them. The channel's gap, which the barrier for electrons subtracts, is unchecked, as are the density, the permittivity and the bonds.", "properties": {}}, "caveats": ["The potential feels no long-range field, and it sets where the ions near the interface end up, and so the interface's dipole. Melting eight pairs again in r²SCAN moved their mean barriers by up to 0.7 eV, and the standard errors leave that out.", "A stack has a gap if r²SCAN gives it over 0.3 eV at its one k-point. The others are averaged in, and the mean is unsound if they are the majority.", "By our own rule, a cell is partly crystallised if its cations' strongest Bragg peak is over half a perfect crystal's. Glassy ones have 0.15 to 0.4 of it, and some lie between.", "The hybrid's gaps of these glasses can miss those of real films by about 2 eV either way. Silica's is 9.9 eV against a measured 8.9 (Afanas'ev and Stesmans, 2000)."], "this_stack": {"electron_barrier_ev": 1.856, "hole_barrier_ev": 3.051, "r2scan_gap_at_one_k_point_ev": 2.05}, "mean_of_all_stacks": {"electron_barrier_ev": 1.579, "hole_barrier_ev": 3.327, "percent_with_a_gap": 100.0}, "partly_crystallised": false, "strongest_bragg_peak_of_the_cations": 0.23, "mean_atom_of_the_channel_faces": {"bonds_to_insulator_anions": 2.125, "bonds_to_insulator_cations": 0.375, "bonds_along_the_face": 0.0, "share_with_under_four_bonds": 0.0}, "largest_force_left_ev_angstrom": 0.066, "quench_ps": 13.8, "structure_from_learned_potential": {"lattice_angstrom": [[11.347, 0.0, 0.0], [0.0, 11.347, 0.0], [0.0, 0.0, 31.113]], "sites_fractional": [["Al", 0.0295, 0.9798, 0.471], ["Ga", 0.2044, 0.2134, 0.4573], ["Al", 0.9875, 0.483, 0.4626], ["Ga", 0.2945, 0.785, 0.4528], ["Al", 0.4993, 0.9987, 0.4535], ["Ga", 0.7955, 0.281, 0.4547], ["Al", 0.5342, 0.501, 0.4626], ["Ga", 0.7139, 0.7422, 0.4548], ["As", 0.1087, 0.367, 0.4109], ["As", 0.3702, 0.1309, 0.4128], ["As", 0.1364, 0.8813, 0.411], ["As", 0.3849, 0.6142, 0.4157], ["As", 0.6389, 0.3783, 0.4107], ["As", 0.8905, 0.1184, 0.4129], ["As", 0.6161, 0.8757, 0.4055], ["As", 0.8751, 0.6297, 0.4171], ["Al", 0.9941, 0.2459, 0.3635], ["Ga", 0.2544, 0.0049, 0.3642], ["Al", 0.0025, 0.7521, 0.3678], ["Ga", 0.2464, 0.4958, 0.3683], ["Al", 0.5011, 0.2534, 0.3665], ["Ga", 0.7548, 0.0057, 0.3657], ["Al", 0.4945, 0.7428, 0.3641], ["Ga", 0.7582, 0.5068, 0.3654], ["As", 0.1246, 0.125, 0.3191], ["As", 0.3754, 0.375, 0.3191], ["As", 0.1246, 0.625, 0.3191], ["As", 0.3754, 0.875, 0.3191], ["As", 0.6246, 0.125, 0.3191], ["As", 0.8754, 0.375, 0.3191], ["As", 0.6246, 0.625, 0.3191], ["As", 0.8754, 0.875, 0.3191], ["Al", 0.0, 0.0, 0.2735], ["Ga", 0.25, 0.25, 0.2735], ["Al", 0.0, 0.5, 0.2735], ["Ga", 0.25, 0.75, 0.2735], ["Al", 0.5, 0.0, 0.2735], ["Ga", 0.75, 0.25, 0.2735], ["Al", 0.5, 0.5, 0.2735], ["Ga", 0.75, 0.75, 0.2735], ["As", 0.1246, 0.375, 0.2279], ["As", 0.3754, 0.125, 0.2279], ["As", 0.1246, 0.875, 0.2279], ["As", 0.3754, 0.625, 0.2279], ["As", 0.6246, 0.375, 0.2279], ["As", 0.8754, 0.125, 0.2279], ["As", 0.6246, 0.875, 0.2279], ["As", 0.8754, 0.625, 0.2279], ["Al", 0.0, 0.25, 0.1824], ["Ga", 0.25, 0.0, 0.1824], ["Al", 0.0, 0.75, 0.1824], ["Ga", 0.25, 0.5, 0.1824], ["Al", 0.5, 0.25, 0.1824], ["Ga", 0.75, 0.0, 0.1824], ["Al", 0.5, 0.75, 0.1824], ["Ga", 0.75, 0.5, 0.1824], ["As", 0.1246, 0.125, 0.1368], ["As", 0.3754, 0.375, 0.1368], ["As", 0.1246, 0.625, 0.1368], ["As", 0.3754, 0.875, 0.1368], ["As", 0.6246, 0.125, 0.1368], ["As", 0.8754, 0.375, 0.1368], ["As", 0.6246, 0.625, 0.1368], ["As", 0.8754, 0.875, 0.1368], ["Al", 0.0052, 0.9901, 0.0897], ["Ga", 0.2542, 0.2431, 0.0928], ["Al", 0.001, 0.5012, 0.0912], ["Ga", 0.2486, 0.7483, 0.0892], ["Al", 0.5034, 0.9962, 0.0914], ["Ga", 0.7514, 0.2488, 0.092], ["Al", 0.5051, 0.501, 0.0909], ["Ga", 0.7515, 0.7494, 0.0885], ["As", 0.1276, 0.3693, 0.0495], ["As", 0.3761, 0.1179, 0.0478], ["As", 0.1124, 0.8563, 0.0378], ["As", 0.3884, 0.6361, 0.0444], ["As", 0.6224, 0.3668, 0.048], ["As", 0.8825, 0.1212, 0.0471], ["As", 0.6242, 0.8754, 0.0418], ["As", 0.88, 0.6227, 0.0417], ["Al", 0.9944, 0.2586, 0.0032], ["Ga", 0.2613, 0.9804, 0.0059], ["Al", 0.9844, 0.7276, 0.9829], ["Ga", 0.2828, 0.4743, 0.0134], ["Al", 0.4949, 0.2438, 0.9992], ["Ga", 0.73, 0.0322, 0.0034], ["Al", 0.4784, 0.7828, 0.9919], ["Ga", 0.765, 0.4704, 0.0052], ["O", 0.096, 0.1337, 0.6943], ["Hf", 0.8716, 0.3333, 0.5607], ["O", 0.7402, 0.4683, 0.5653], ["O", 0.9682, 0.4853, 0.578], ["Al", 0.9452, 0.6633, 0.7627], ["Al", 0.5436, 0.827, 0.8976], ["Hf", 0.0418, 0.9258, 0.8253], ["O", 0.0972, 0.3372, 0.6484], ["Al", 0.5708, 0.1808, 0.8034], ["O", 0.6022, 0.6283, 0.4872], ["O", 0.7235, 0.0021, 0.5625], ["O", 0.0442, 0.6385, 0.9386], ["O", 0.088, 0.0779, 0.8562], ["O", 0.3857, 0.3568, 0.9942], ["O", 0.9649, 0.4185, 0.9004], ["O", 0.0914, 0.5333, 0.5003], ["O", 0.3789, 0.8618, 0.8835], ["O", 0.6872, 0.8224, 0.7932], ["O", 0.5197, 0.6871, 0.8651], ["Hf", 0.3344, 0.989, 0.8223], ["O", 0.7576, 0.0228, 0.9425], ["O", 0.1152, 0.0989, 0.4927], ["Hf", 0.1938, 0.7496, 0.6613], ["Al", 0.3658, 0.3663, 0.9362], ["O", 0.9049, 0.1592, 0.5829], ["O", 0.8695, 0.6771, 0.8655], ["Al", 0.7414, 0.0514, 0.508], ["O", 0.8379, 0.8649, 0.6017], ["O", 0.24, 0.3965, 0.7893], ["Al", 0.719, 0.3262, 0.8626], ["O", 0.7205, 0.0833, 0.6428], ["O", 0.5141, 0.3858, 0.4995], ["Hf", 0.1678, 0.1547, 0.9046], ["O", 0.8322, 0.9495, 0.7177], ["O", 0.0227, 0.2148, 0.9475], ["O", 0.0962, 0.6306, 0.7614], ["O", 0.6021, 0.9589, 0.7329], ["O", 0.2713, 0.7557, 0.5126], ["O", 0.8924, 0.0189, 0.4991], ["Hf", 0.3527, 0.7134, 0.8473], ["O", 0.1512, 0.1151, 0.5917], ["Hf", 0.5441, 0.1434, 0.6271], ["O", 0.0369, 0.2828, 0.54], ["Hf", 0.595, 0.5679, 0.9109], ["O", 0.2331, 0.3216, 0.9038], ["O", 0.5767, 0.212, 0.6878], ["O", 0.8793, 0.3931, 0.4869], ["O", 0.7456, 0.2202, 0.5153], ["O", 0.6913, 0.4171, 0.7323], ["O", 0.0505, 0.0199, 0.7645], ["O", 0.8699, 0.3396, 0.6268], ["Hf", 0.7138, 0.8168, 0.7254], ["O", 0.6959, 0.8338, 0.8828], ["O", 0.5255, 0.9713, 0.6216], ["Al", 0.7998, 0.805, 0.8346], ["O", 0.6217, 0.1494, 0.9871], ["O", 0.4703, 0.4586, 0.9126], ["O", 0.0158, 0.9681, 0.5647], ["Al", 0.8383, 0.0297, 0.6067], ["O", 0.3771, 0.8914, 0.9746], ["O", 0.9088, 0.8156, 0.9418], ["O", 0.9236, 0.7927, 0.7944], ["O", 0.0188, 0.2984, 0.7667], ["O", 0.9974, 0.7976, 0.6683], ["O", 0.0726, 0.522, 0.8422], ["Hf", 0.1198, 0.6867, 0.5375], ["Al", 0.6092, 0.4513, 0.5965], ["O", 0.3679, 0.6842, 0.635], ["O", 0.3671, 0.4604, 0.6428], ["Al", 0.5587, 0.9106, 0.7859], ["O", 0.2484, 0.4868, 0.9563], ["O", 0.0883, 0.8158, 0.8721], ["O", 0.8826, 0.5302, 0.7837], ["Al", 0.5731, 0.6625, 0.5421], ["Al", 0.1531, 0.9448, 0.595], ["O", 0.2118, 0.8581, 0.8058], ["O", 0.8987, 0.4616, 0.7014], ["O", 0.5038, 0.7998, 0.555], ["Hf", 0.4445, 0.5913, 0.6887], ["O", 0.1751, 0.9311, 0.6509], ["Hf", 0.1393, 0.1794, 0.7546], ["Al", 0.9856, 0.7371, 0.8988], ["Hf", 0.0409, 0.9548, 0.6998], ["O", 0.2784, 0.1127, 0.7856], ["O", 0.608, 0.2217, 0.856], ["O", 0.6867, 0.1972, 0.7643], ["O", 0.1523, 0.7781, 0.5912], ["O", 0.0374, 0.8313, 0.4984], ["O", 0.7061, 0.8038, 0.6586], ["O", 0.3135, 0.6807, 0.7139], ["Al", 0.3063, 0.1345, 0.583], ["O", 0.7454, 0.8455, 0.499], ["O", 0.4691, 0.2309, 0.9393], ["Hf", 0.5611, 0.24, 0.5259], ["Al", 0.0433, 0.1226, 0.5494], ["O", 0.858, 0.2152, 0.7063], ["O", 0.2642, 0.3149, 0.4969], ["O", 0.4287, 0.8394, 0.7976], ["Hf", 0.968, 0.2053, 0.654], ["Hf", 0.8586, 0.3498, 0.7566], ["O", 0.2696, 0.2769, 0.7166], ["O", 0.7029, 0.5313, 0.9572], ["Al", 0.3587, 0.5643, 0.5992], ["O", 0.1218, 0.5904, 0.654], ["O", 0.2716, 0.3042, 0.5844], ["Hf", 0.2741, 0.3126, 0.6526], ["O", 0.5972, 0.295, 0.5888], ["Al", 0.3655, 0.9788, 0.923], ["O", 0.932, 0.6872, 0.5483], ["Al", 0.8107, 0.909, 0.9115], ["Hf", 0.1431, 0.5007, 0.9067], ["Hf", 0.7243, 0.0946, 0.7099], ["O", 0.4987, 0.5466, 0.5711], ["O", 0.6997, 0.6942, 0.5724], ["O", 0.4792, 0.2782, 0.7753], ["O", 0.1589, 0.8325, 0.7213], ["O", 0.295, 0.97, 0.5665], ["Hf", 0.1767, 0.3936, 0.5404], ["O", 0.4507, 0.4361, 0.7225], ["Hf", 0.7358, 0.548, 0.6926], ["Al", 0.2232, 0.739, 0.7597], ["O", 0.4029, 0.903, 0.48], ["Al", 0.37, 0.8663, 0.5351], ["O", 0.8822, 0.3587, 0.9853], ["O", 0.2345, 0.0464, 0.9506], ["O", 0.5952, 0.0802, 0.4873], ["O", 0.3675, 0.1654, 0.6376], ["Al", 0.3511, 0.3533, 0.7565], ["O", 0.8273, 0.3384, 0.8227], ["O", 0.2381, 0.5544, 0.5643], ["O", 0.2908, 0.6317, 0.7956], ["Al", 0.9002, 0.31, 0.9318], ["O", 0.6122, 0.5065, 0.6489], ["O", 0.452, 0.1439, 0.56], ["O", 0.9443, 0.0322, 0.6487], ["O", 0.7095, 0.4803, 0.869], ["Al", 0.8621, 0.7697, 0.6472], ["O", 0.2612, 0.6049, 0.8821], ["O", 0.8376, 0.6869, 0.7201], ["Al", 0.1706, 0.529, 0.798], ["Hf", 0.6145, 0.1402, 0.9214], ["O", 0.5162, 0.0396, 0.8125], ["O", 0.5431, 0.7331, 0.9445], ["Hf", 0.8914, 0.8558, 0.5362], ["O", 0.5987, 0.6605, 0.7144], ["O", 0.7674, 0.2576, 0.9107], ["Al", 0.8316, 0.5944, 0.5763], ["Hf", 0.8914, 0.5041, 0.8476], ["O", 0.3212, 0.079, 0.8791], ["O", 0.8485, 0.6139, 0.635], ["Hf", 0.9908, 0.4842, 0.6452], ["Al", 0.57, 0.3206, 0.7297], ["O", 0.5285, 0.9865, 0.9159], ["Hf", 0.6412, 0.8632, 0.5986], ["O", 0.8788, 0.9278, 0.8598]]}, "structure_after_r2scan": {"lattice_angstrom": [[11.347, 0.0, 0.0], [0.0, 11.347, 0.0], [0.0, 0.0, 31.113]], "sites_fractional": [["Al", 0.0243, 0.9863, 0.4691], ["Ga", 0.2019, 0.2154, 0.4563], ["Al", 0.9828, 0.4854, 0.4616], ["Ga", 0.2915, 0.7865, 0.4517], ["Al", 0.4936, 0.0013, 0.4517], ["Ga", 0.7912, 0.2792, 0.4554], ["Al", 0.5344, 0.5042, 0.4618], ["Ga", 0.7086, 0.7512, 0.4559], ["As", 0.1068, 0.3689, 0.4107], ["As", 0.3666, 0.1342, 0.4117], ["As", 0.1348, 0.8828, 0.4105], ["As", 0.3824, 0.615, 0.4158], ["As", 0.639, 0.3787, 0.4107], ["As", 0.8878, 0.1189, 0.4129], ["As", 0.6134, 0.878, 0.4047], ["As", 0.8711, 0.6352, 0.4179], ["Al", 0.9938, 0.2457, 0.3633], ["Ga", 0.2537, 0.0044, 0.3635], ["Al", 0.002, 0.7525, 0.3676], ["Ga", 0.2461, 0.4954, 0.3678], ["Al", 0.5019, 0.2547, 0.3663], ["Ga", 0.7548, 0.0056, 0.3652], ["Al", 0.4931, 0.7416, 0.3639], ["Ga", 0.7579, 0.5076, 0.3655], ["As", 0.1246, 0.125, 0.3191], ["As", 0.3754, 0.375, 0.3191], ["As", 0.1246, 0.625, 0.3191], ["As", 0.3754, 0.875, 0.3191], ["As", 0.6246, 0.125, 0.3191], ["As", 0.8754, 0.375, 0.3191], ["As", 0.6246, 0.625, 0.3191], ["As", 0.8754, 0.875, 0.3191], ["Al", 0.0, 0.0, 0.2735], ["Ga", 0.25, 0.25, 0.2735], ["Al", 0.0, 0.5, 0.2735], ["Ga", 0.25, 0.75, 0.2735], ["Al", 0.5, 0.0, 0.2735], ["Ga", 0.75, 0.25, 0.2735], ["Al", 0.5, 0.5, 0.2735], ["Ga", 0.75, 0.75, 0.2735], ["As", 0.1246, 0.375, 0.2279], ["As", 0.3754, 0.125, 0.2279], ["As", 0.1246, 0.875, 0.2279], ["As", 0.3754, 0.625, 0.2279], ["As", 0.6246, 0.375, 0.2279], ["As", 0.8754, 0.125, 0.2279], ["As", 0.6246, 0.875, 0.2279], ["As", 0.8754, 0.625, 0.2279], ["Al", 0.0, 0.25, 0.1824], ["Ga", 0.25, 0.0, 0.1824], ["Al", 0.0, 0.75, 0.1824], ["Ga", 0.25, 0.5, 0.1824], ["Al", 0.5, 0.25, 0.1824], ["Ga", 0.75, 0.0, 0.1824], ["Al", 0.5, 0.75, 0.1824], ["Ga", 0.75, 0.5, 0.1824], ["As", 0.1246, 0.125, 0.1368], ["As", 0.3754, 0.375, 0.1368], ["As", 0.1246, 0.625, 0.1368], ["As", 0.3754, 0.875, 0.1368], ["As", 0.6246, 0.125, 0.1368], ["As", 0.8754, 0.375, 0.1368], ["As", 0.6246, 0.625, 0.1368], ["As", 0.8754, 0.875, 0.1368], ["Al", 0.0036, 0.991, 0.0891], ["Ga", 0.2525, 0.2449, 0.0928], ["Al", 0.9997, 0.5024, 0.0907], ["Ga", 0.2473, 0.7491, 0.089], ["Al", 0.5024, 0.9971, 0.091], ["Ga", 0.75, 0.2498, 0.0919], ["Al", 0.5039, 0.502, 0.0905], ["Ga", 0.7511, 0.7502, 0.0885], ["As", 0.125, 0.3693, 0.0488], ["As", 0.3737, 0.1197, 0.0477], ["As", 0.1096, 0.856, 0.0368], ["As", 0.3871, 0.6377, 0.0438], ["As", 0.6204, 0.3669, 0.0473], ["As", 0.8797, 0.1228, 0.0465], ["As", 0.6236, 0.8761, 0.0413], ["As", 0.8794, 0.6247, 0.041], ["Al", 0.9897, 0.2609, 0.0026], ["Ga", 0.2585, 0.9822, 0.0058], ["Al", 0.982, 0.7287, 0.981], ["Ga", 0.2796, 0.4762, 0.0129], ["Al", 0.4905, 0.2446, 0.9982], ["Ga", 0.7259, 0.0353, 0.0026], ["Al", 0.4763, 0.7858, 0.9917], ["Ga", 0.7627, 0.4732, 0.005], ["O", 0.0884, 0.1384, 0.6927], ["Hf", 0.8664, 0.3361, 0.5582], ["O", 0.7351, 0.4724, 0.5633], ["O", 0.9608, 0.4905, 0.5766], ["Al", 0.9376, 0.6677, 0.7613], ["Al", 0.5386, 0.829, 0.8969], ["Hf", 0.035, 0.9292, 0.8235], ["O", 0.0904, 0.3423, 0.6473], ["Al", 0.564, 0.1878, 0.8022], ["O", 0.6005, 0.634, 0.4864], ["O", 0.7068, 0.0165, 0.563], ["O", 0.0416, 0.6407, 0.9369], ["O", 0.0821, 0.0786, 0.8563], ["O", 0.3816, 0.3576, 0.9939], ["O", 0.9613, 0.4195, 0.8991], ["O", 0.0885, 0.5344, 0.499], ["O", 0.3717, 0.862, 0.8842], ["O", 0.6817, 0.8291, 0.7921], ["O", 0.5152, 0.6889, 0.8647], ["Hf", 0.3283, 0.9955, 0.821], ["O", 0.7529, 0.0243, 0.9418], ["O", 0.1121, 0.1027, 0.4915], ["Hf", 0.1863, 0.7542, 0.6599], ["Al", 0.3618, 0.3687, 0.936], ["O", 0.9003, 0.1627, 0.5807], ["O", 0.8637, 0.6796, 0.8641], ["Al", 0.7327, 0.0419, 0.5065], ["O", 0.83, 0.8746, 0.5988], ["O", 0.2342, 0.4057, 0.7882], ["Al", 0.7139, 0.3292, 0.8619], ["O", 0.7144, 0.0922, 0.6425], ["O", 0.5148, 0.3911, 0.4995], ["Hf", 0.1636, 0.1558, 0.904], ["O", 0.8255, 0.9558, 0.7162], ["O", 0.0189, 0.2163, 0.9471], ["O", 0.0891, 0.6374, 0.7605], ["O", 0.5955, 0.9638, 0.7318], ["O", 0.2667, 0.7573, 0.5113], ["O", 0.8893, 0.0258, 0.4996], ["Hf", 0.3488, 0.7163, 0.847], ["O", 0.148, 0.1188, 0.59], ["Hf", 0.5387, 0.1475, 0.6256], ["O", 0.0345, 0.2872, 0.539], ["Hf", 0.5923, 0.5713, 0.9109], ["O", 0.2303, 0.3223, 0.9034], ["O", 0.5698, 0.2183, 0.6867], ["O", 0.8763, 0.3943, 0.4862], ["O", 0.741, 0.2225, 0.514], ["O", 0.6838, 0.4229, 0.7309], ["O", 0.0427, 0.0249, 0.7631], ["O", 0.8636, 0.3432, 0.6249], ["Hf", 0.7074, 0.8228, 0.7232], ["O", 0.6908, 0.8364, 0.8821], ["O", 0.52, 0.9748, 0.6217], ["Al", 0.7931, 0.8084, 0.8335], ["O", 0.617, 0.1511, 0.9862], ["O", 0.4685, 0.4617, 0.914], ["O", 0.0159, 0.9705, 0.5629], ["Al", 0.8263, 0.0389, 0.6054], ["O", 0.3751, 0.895, 0.9748], ["O", 0.9064, 0.8171, 0.9404], ["O", 0.9168, 0.7969, 0.7932], ["O", 0.0113, 0.302, 0.7659], ["O", 0.9875, 0.8027, 0.6665], ["O", 0.0666, 0.5289, 0.8414], ["Hf", 0.1165, 0.6873, 0.5364], ["Al", 0.6046, 0.4531, 0.5943], ["O", 0.361, 0.6876, 0.6334], ["O", 0.3584, 0.4643, 0.642], ["Al", 0.5526, 0.9162, 0.7847], ["O", 0.2429, 0.4888, 0.9559], ["O", 0.0851, 0.8156, 0.8692], ["O", 0.8774, 0.5339, 0.7824], ["Al", 0.5685, 0.6656, 0.5413], ["Al", 0.1504, 0.9486, 0.5933], ["O", 0.2055, 0.8678, 0.8032], ["O", 0.8915, 0.4666, 0.6995], ["O", 0.4981, 0.8029, 0.5536], ["Hf", 0.4361, 0.598, 0.6872], ["O", 0.1671, 0.9353, 0.6493], ["Hf", 0.1315, 0.1838, 0.7529], ["Al", 0.9821, 0.7384, 0.8965], ["Hf", 0.0319, 0.9596, 0.6977], ["O", 0.2702, 0.121, 0.7856], ["O", 0.6012, 0.2266, 0.8551], ["O", 0.6814, 0.2017, 0.7637], ["O", 0.1475, 0.7808, 0.5899], ["O", 0.0339, 0.8357, 0.4959], ["O", 0.7014, 0.8104, 0.6564], ["O", 0.3063, 0.6876, 0.7128], ["Al", 0.3024, 0.1385, 0.5815], ["O", 0.7381, 0.8642, 0.4993], ["O", 0.4643, 0.2319, 0.9386], ["Hf", 0.5578, 0.2417, 0.5239], ["Al", 0.0391, 0.1261, 0.5478], ["O", 0.8515, 0.2204, 0.705], ["O", 0.2666, 0.3145, 0.4959], ["O", 0.4242, 0.8444, 0.7982], ["Hf", 0.9608, 0.21, 0.6523], ["Hf", 0.8513, 0.3544, 0.755], ["O", 0.2625, 0.2823, 0.7154], ["O", 0.6988, 0.5377, 0.9579], ["Al", 0.353, 0.5669, 0.5981], ["O", 0.1144, 0.5951, 0.653], ["O", 0.2664, 0.3082, 0.5832], ["Hf", 0.2669, 0.3157, 0.6509], ["O", 0.5935, 0.2974, 0.5871], ["Al", 0.3613, 0.9811, 0.9226], ["O", 0.9278, 0.6915, 0.5466], ["Al", 0.8063, 0.9102, 0.9108], ["Hf", 0.1401, 0.5007, 0.9054], ["Hf", 0.7166, 0.102, 0.7092], ["O", 0.4934, 0.5506, 0.5703], ["O", 0.6959, 0.6989, 0.5705], ["O", 0.4733, 0.2851, 0.7737], ["O", 0.1489, 0.8369, 0.7197], ["O", 0.2918, 0.9723, 0.5654], ["Hf", 0.1754, 0.3952, 0.5378], ["O", 0.4425, 0.443, 0.7213], ["Hf", 0.7287, 0.5527, 0.6906], ["Al", 0.2155, 0.7465, 0.7584], ["O", 0.3983, 0.9051, 0.4785], ["Al", 0.3647, 0.8689, 0.5334], ["O", 0.8784, 0.3605, 0.9844], ["O", 0.2308, 0.0487, 0.9504], ["O", 0.5905, 0.0821, 0.485], ["O", 0.3622, 0.1694, 0.6363], ["Al", 0.3435, 0.3586, 0.7555], ["O", 0.8203, 0.3427, 0.8214], ["O", 0.2325, 0.5564, 0.5634], ["O", 0.2834, 0.6413, 0.7945], ["Al", 0.8966, 0.3118, 0.9307], ["O", 0.6071, 0.5073, 0.647], ["O", 0.4472, 0.1471, 0.5586], ["O", 0.9361, 0.0374, 0.6465], ["O", 0.706, 0.483, 0.8695], ["Al", 0.8545, 0.7766, 0.6435], ["O", 0.2602, 0.6008, 0.8801], ["O", 0.8285, 0.6906, 0.7199], ["Al", 0.1643, 0.5377, 0.7972], ["Hf", 0.6101, 0.1425, 0.9203], ["O", 0.5082, 0.0466, 0.8102], ["O", 0.5401, 0.7368, 0.9442], ["Hf", 0.894, 0.8611, 0.5348], ["O", 0.5909, 0.6667, 0.7114], ["O", 0.7634, 0.2594, 0.9097], ["Al", 0.8268, 0.5979, 0.5743], ["Hf", 0.8863, 0.5061, 0.8462], ["O", 0.3159, 0.0807, 0.8785], ["O", 0.8418, 0.6199, 0.633], ["Hf", 0.9837, 0.4889, 0.6433], ["Al", 0.561, 0.3291, 0.7275], ["O", 0.5236, 0.9887, 0.9146], ["Hf", 0.6334, 0.8693, 0.5963], ["O", 0.8745, 0.9291, 0.8594]]}, "definitions": "The barrier for holes is the channel's valence edge less the insulator's, and that for electrons is the insulator's conduction edge less the channel's. By our own rule, the glass's valence edge passes over one filled level for every 20 anions, which in oxides usually puts it 0.2 to 0.7 eV under the highest, and with nitrogen can put it further. Its conduction edge passes over up to as many empty levels that are spread over fewer than ten atoms.", "run_times": ["r²SCAN and HSE06 on the channel's crystal in our DFT code (8 atoms): 41 s on 16 vCPUs (AMD EPYC).", "melt, quench and vibrations of the glass with PET-MAD, 6 runs (110 atoms): 1,183 to 3,055 s each on 4 vCPUs (AMD EPYC, Intel Xeon).", "r²SCAN relaxation of the glass in our DFT code, 6 runs (110 atoms): 103 to 421 s each on 16 vCPUs (AMD EPYC, Intel Xeon).", "levels of the glass in our DFT code, once with HSE06 and twice with dielectric-dependent PBE0, 6 runs (110 atoms): 289 to 497 s each on 16 vCPUs (AMD EPYC).", "melt and quench of the insulator on the channel with PET-MAD, 10 runs (243 atoms): 685 to 2,517 s each on 16 vCPUs (AMD EPYC, Intel Xeon).", "r²SCAN relaxation of the stack in our DFT code, 10 runs (243 atoms): 217 to 329 s each on 16 vCPUs (AMD EPYC)."]}